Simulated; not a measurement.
{"formula": "Sr2SeBr2", "space_group": "R-3m", "property": "refractive index and optical absorption", "method": {"name": "r²SCAN+rVV10 by independent particles, moved to HSE06's gap, without excitons, local fields, phonons or spin–orbit coupling", "program": "dft", "known_error": "In our tests on 54 crystals with direct gaps over 1.2 eV, it missed the refractive index measured below the gap by 3% on average, while Abbe numbers were about a quarter too high, and absorption near the edge was often only half the measured."}, "notes": ["Local fields would lower the index and the absorption most for light polarised perpendicular to its layers. In our tests on four layered semiconductors, that index less the one within the layers was 0.2 to 0.6 too high, so a large birefringence may be half the real one, and a small one many times too small or of the wrong sign.", "Coordinates of k are in the reciprocal axes of the conventional cell.", "The remaining notes are on the crystal's structure and ground state.", "The gap in r²SCAN+rVV10 is typically 20 to 30% too narrow, by our tests."], "caution": "Some of these results are doubtful; see the notes after them.", "structure": {"cell": {"a": 4.47, "c": 29.426}, "sites": [["Sr", "6c", 0, 0, 0.3942], ["Se", "3a", 0, 0, 0], ["Br", "6c", 0, 0, 0.2183]], "relaxed_in": "r²SCAN+rVV10", "starting_structure": "a calculated one from the Alexandria database"}, "values": {"refractive_index_at_long_wavelengths": 1.9, "electronic_permittivity": 3.61, "refractive_index_at_589_nm": 1.96, "refractive_index_at_589_nm_by_polarisation": {"across c": 1.97, "along c": 1.93}, "birefringence_at_long_wavelengths": 0.033, "birefringence_at_589_nm": 0.04, "abbe_number": 23, "onset_of_direct_absorption_at_1_per_μm_eV": 4.71, "onset_above_band_gap_eV": 0.32, "onset_of_direct_absorption_at_10_per_μm_eV": 4.76, "direct_absorption_at_589_nm_per_μm": 0, "efficiency_of_an_ideal_solar_cell_0.5_μm_thick_by_direct_absorption_percent": 0.0}, "ground_state": {"method": "r²SCAN+rVV10", "program": "dft", "energy_above_hull_meV_per_atom": 41, "magnetic_order": "none"}, "notes_on_the_results": {"notes": ["Every transition is moved up by 0.47 eV, which makes the least direct gap 4.71 eV, as in HSE06. The band gap in HSE06 is 4.39 eV, and without phonons nothing is absorbed between the two.", "The transition across r²SCAN+rVV10's least direct gap, at the zone-boundary point k = (0, 0.5, 1), is allowed: its Kane energy 2|p|²/m is 2.24 eV, as a mean over polarisations (3.4 across c and 0.00 along c).", "Some polarisation reaches 1 per μm at 4.71 eV, and at 4.81 eV all of them do, a spread of 0.10 eV. By axis, it is first reached at 4.71 eV across c and 4.81 eV along c.", "Up to 12 eV, the mean ε₂, smoothed by 0.1 eV, has peaks of 3.7 at 5.3 eV, 6.0 at 7.7 eV, 6.1 at 8.4 eV and 2.6 at 10.5 eV.", "Spin–orbit coupling, which is left out, narrows the least direct gap by 0.14 eV, and may move the onsets by as much.", "The onsets share the error of HSE06's gap. In our tests on crystals other than halides to which it gave 4 to 6 eV, HSE06 missed 14 measured band gaps by 0.4 eV on average, nearly always too narrow, and 28 edges of absorption by as much, either way."]}, "run_times": {"this_property": ["HSE06 single point with band energies (5 atoms, 49 k-points, bands at 3 k-points): 9 s on 16 vCPUs (AMD EPYC).", "r²SCAN+rVV10 single point with independent-particle optics (5 atoms, 100 k-points, 65 bands, k·p interpolation between the k-points): 23 s on 4 vCPUs (AMD EPYC).", "r²SCAN+rVV10 single point with independent-particle optics (5 atoms, 100 k-points, 1 k-point for the optics, 25 empty bands): 11 s on 4 vCPUs (AMD EPYC).", "Together these used 4.7 vCPU-minutes."]}}